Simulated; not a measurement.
{"formula": "Cu2Au8Ga", "space_group": "C2/m", "property": "electric field gradients and quadrupole couplings", "method": {"name": "r²SCAN", "program": "dft", "known_error": "These runs use's own PAW data, which differ from the ground state's."}, "notes": ["The gradients are for atoms at rest. Vzz is the tensor's principal value of largest size. A coupling is the size of eQVzz/h, for the isotope's tabulated quadrupole moment Q (Stone, IAEA, INDC(NDS)-0833, 2021). A site's number counts its element's sites in the structure's order.", "Spin–orbit coupling is left out, which can move the gradients at and beside Au. In our tests it moved some heavy elements' by next to nothing, and Bi's in Bi₂Se₃ by over half."], "caution": "Some of these results are doubtful; see the notes after them.", "values": {"sites": {"Cu": {"Vzz_1e21_V_per_m2": -0.38, "asymmetry": 0.74, "isotope": "63Cu", "quadrupole_coupling_size_MHz": 2.03, "highest_NQR_line_MHz": 1.1}, "Au1": {"Vzz_1e21_V_per_m2": -7.77, "asymmetry": 0.67, "Vzz_axis": "along b", "isotope": "197Au", "quadrupole_coupling_size_MHz": 103, "highest_NQR_line_MHz": 55.1}, "Au2": {"Vzz_1e21_V_per_m2": -4.01, "asymmetry": 0.7, "Vzz_axis": "along b", "isotope": "197Au", "quadrupole_coupling_size_MHz": 53.0, "highest_NQR_line_MHz": 28.6}, "Au3": {"Vzz_1e21_V_per_m2": -10.2, "asymmetry": 0.94, "Vzz_axis": "at 47° to its shortest bond (to Cu)", "isotope": "197Au", "quadrupole_coupling_size_MHz": 135, "highest_NQR_line_MHz": 76.6}, "Au4": {"Vzz_1e21_V_per_m2": -5.96, "asymmetry": 0.55, "Vzz_axis": "at 47° to its shortest bond (to Cu)", "isotope": "197Au", "quadrupole_coupling_size_MHz": 78.8, "highest_NQR_line_MHz": 41.3}, "Ga": {"Vzz_1e21_V_per_m2": -4.93, "asymmetry": 0.35, "isotope": "69Ga", "quadrupole_coupling_size_MHz": 20.4, "highest_NQR_line_MHz": 10.4}}}, "structure": {"cell": {"a": 14.003, "b": 4.178, "c": 6.489, "beta": 108.46}, "sites": [["Cu", "4i", 0.2792, 0, 0.3595], ["Au", "4i", 0.1021, 0, 0.4561], ["Au", "4i", 0.1769, 0, 0.9271], ["Au", "4i", 0.3491, 0, 0.7897], ["Au", "4i", 0.4556, 0, 0.2712], ["Ga", "2a", 0, 0, 0]], "relaxed_in": "r²SCAN", "starting_structure": "a calculated one from the Alexandria database"}, "ground_state": {"method": "r²SCAN", "program": "dft", "energy_above_hull_meV_per_atom": 32, "magnetic_order": "none"}, "notes_on_the_results": {"notes": ["At Au2, a coarser mesh of k-points changes the gradient by 15%.", "By Löwdin's projections in the DFT code, Au1's d orbitals hold 9.75 electrons, and dxy + dx²−y² − (dxz + dyz)/2 − dz² is 0.00, with z along the axis of Vzz; Au3's d orbitals hold 9.74 electrons, and dxy + dx²−y² − (dxz + dyz)/2 − dz² is 0.00, with z along the axis of Vzz; Au4's d orbitals hold 9.74 electrons, and dxy + dx²−y² − (dxz + dyz)/2 − dz² is −0.01, with z along the axis of Vzz. These counts move charge from anions to cations, so they compare only between sites with like neighbours, and to about 0.03 electron. A positive imbalance makes Vzz more positive, but uneven p orbitals, which aren't counted, often outweigh it.", "The gradient at Au1, Au2, Au3 and Au4 is less sure than the known error says. Those of linear gold(I) were 11 to 38% too small, and those of square-planar gold(III) up to 1.9 mm/s off, most of all where the measured one is near zero.", "At Cu and Ga, a coarser mesh of k-points may change the gradient by up to a quarter, or by 0.04 × 10²¹ V/m² where it is small.", "Where the asymmetry is near 1, Vzz's sign and axis say little."]}, "run_times": {"this_property": ["r²SCAN single point with electric field gradients (11 atoms, 1,125 k-points): 58 s on 16 vCPUs (Intel Xeon).", "r²SCAN single point with electric field gradients on a coarser k-mesh as a check (11 atoms, 560 k-points): 2.3 min on 4 vCPUs (Intel Xeon).", "r²SCAN single point (11 atoms, 560 k-points): 47 s on 16 vCPUs (Intel Xeon).", "Together these used 37 vCPU-minutes."]}}